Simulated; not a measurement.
{"formula": "CsTl2MnBr5", "space_group": "I4/mcm", "property": "Bader charges", "method": {"name": "r²SCAN+U+rVV10 (U = 1.7 eV on Mn), with Bader's analysis of the density", "program": "our DFT code", "known_error": "In our tests on over 100 crystals, our DFT code's and VASP's mean charges of an element differed by 0.01 e in the median, and by about 0.3 e at most, in perchlorates, where our DFT code's match a calculation with all the electrons."}, "notes": ["A Bader charge is not an oxidation state: in a salt it's usually smaller, and in an alloy it also counts how the atoms share the space.", "Our own script averages the atoms' charges, and gives any maximum of the density on a bond between two like atoms of a non-metal or metalloid to those atoms.", "The values leave out spin–orbit coupling.", "The remaining notes are on the crystal's structure and ground state.", "In our tests on five chlorides and bromides, the gap in r²SCAN with a U was up to 1.5 eV too narrow.", "With spin–orbit coupling a gap in r²SCAN+U+rVV10 is usually too narrow, so it needn't be nearer the real one than the gap without.", "r²SCAN+U+rVV10 can choose the wrong magnetic order, or give one to a crystal that really has none."], "structure": {"cell": {"a": 8.842, "c": 15.357}, "sites": [["Cs", "4a", 0, 0, 0.25], ["Tl", "8h", 0.1552, 0.6552, 0], ["Mn", "4b", 0, 0.5, 0.25], ["Br", "4c", 0, 0, 0], ["Br", "16l", 0.1548, 0.6548, 0.353]], "relaxed_in": "r²SCAN+U+rVV10 (U = 1.7 eV on Mn)", "starting_structure": "a calculated one from the Alexandria database"}, "values": {"mean_charges_e": {"Cs": 0.84, "Tl": 0.7, "Mn": 1.29, "Br": -0.71}, "mean_basin_volumes_Å3": {"Cs": 36.6, "Tl": 30.6, "Mn": 14.6, "Br": 37.5}}, "ground_state": {"method": "r²SCAN+U+rVV10", "program": "our DFT code", "energy_above_hull_meV_per_atom": 23, "magnetic_order": "antiferromagnetic"}, "run_times": {"this_property": ["Our DFT code, r²SCAN+U+rVV10 single point with Bader charges (18 atoms, 75 k-points, spin-polarised): 71 s on 16 vCPUs (Intel Xeon)."]}}